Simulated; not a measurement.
{"formula": "Ag2InSbS4", "space_group": "Pmn2_1", "property": "electric field gradients and quadrupole couplings", "method": {"name": "r²SCAN+rVV10", "program": "dft", "known_error": "In our tests on 74 crystals, 83 quadrupole couplings of various elements lay typically 10% from the measured ones, and within 25% four times in five, though small ones can be far off."}, "notes": ["The gradients are for atoms at rest. Vzz is the tensor's principal value of largest size. A coupling is the size of eQVzz/h, for the isotope's tabulated quadrupole moment Q (Stone, IAEA, INDC(NDS)-0833, 2021). A site's number counts its element's sites in the structure's order.", "Spin–orbit coupling is left out, which can move the gradients at and beside In and Sb. In our tests it moved some heavy elements' by next to nothing, and Bi's in Bi₂Se₃ by over half.", "The remaining notes are on the crystal's structure and ground state.", "r²SCAN+rVV10 puts Cu's and Ag's filled d levels too high, so such a compound's gap is typically 0.6 to 1.1 eV too narrow, and can close."], "caution": "Some of these results are doubtful; see the notes after them.", "structure": {"cell": {"a": 9.41, "b": 6.481, "c": 6.256}, "sites": [["Ag", "4b", 0.2433, 0.1893, 0], ["In", "2a", 0, 0.3536, 0.4957], ["Sb", "2a", 0, 0.7341, 0.0232], ["S", "2a", 0, 0.3559, 0.0919], ["S", "2a", 0, 0.7183, 0.625], ["S", "4b", 0.2269, 0.1987, 0.5927]], "relaxed_in": "r²SCAN+rVV10", "starting_structure": "a calculated one from the Alexandria database"}, "values": {"sites": {"Ag": {"Vzz_1e21_V_per_m2": -4.45, "asymmetry": 0.86}, "In": {"Vzz_1e21_V_per_m2": -8.36, "asymmetry": 0.3, "isotope": "115In", "quadrupole_coupling_size_MHz": 156, "highest_NQR_line_MHz": 25.8}, "Sb": {"Vzz_1e21_V_per_m2": -17.1, "asymmetry": 0.23, "Vzz_axis": "at 44° to its shortest bond (to S)", "isotope": "121Sb", "quadrupole_coupling_size_MHz": 225, "highest_NQR_line_MHz": 66.7}, "S1": {"Vzz_1e21_V_per_m2": 8.77, "asymmetry": 0.76, "isotope": "33S", "quadrupole_coupling_size_MHz": 14.7, "highest_NQR_line_MHz": 8.04}, "S2": {"Vzz_1e21_V_per_m2": 10.4, "asymmetry": 0.26, "isotope": "33S", "quadrupole_coupling_size_MHz": 17.4, "highest_NQR_line_MHz": 8.81}, "S3": {"Vzz_1e21_V_per_m2": 9.06, "asymmetry": 0.21, "isotope": "33S", "quadrupole_coupling_size_MHz": 15.2, "highest_NQR_line_MHz": 7.66}}}, "ground_state": {"method": "r²SCAN+rVV10", "program": "dft", "energy_above_hull_meV_per_atom": 71, "magnetic_order": "none"}, "notes_on_the_results": {"notes": ["By Löwdin's projections, Sb's p orbital along the axis of Vzz holds 0.91 electrons, and the two across it 0.74 each on average. These counts move charge from anions to cations, so they compare only between sites with like neighbours, and to about 0.03 electron. In our tests an imbalance of under 0.2 electron followed the gradient poorly.", "Where the asymmetry is near 1, Vzz's sign and axis say little."]}, "run_times": {"this_property": ["r²SCAN+rVV10 single point with electric field gradients (16 atoms, 96 k-points): 49 s on 4 vCPUs (AMD EPYC).", "r²SCAN+rVV10 single point (16 atoms, 96 k-points): 63 s on 4 vCPUs (AMD EPYC).", "Together these used 7.5 vCPU-minutes."]}}